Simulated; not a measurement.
{"formula": "Sb3PoBr7", "space_group": "Cm", "property": "one free layer's structure and bands, and the energy to peel it off the crystal", "method": {"name": "r²SCAN+rVV10", "program": "dft", "known_error": "In our tests its exfoliation energies lay within the wide scatter of measurements for three crystals and 35% under the one measurement for a fourth, the gaps of 11 monolayers were on average a fifth narrower than tunnelling spectra give on a substrate (which itself narrows them), and the ionisation energies of three dichalcogenides were within 0.15 eV of the usual values on a substrate, so that with the narrow gaps their affinities came out 0.4 to 0.6 eV too large, while wide-gap BN's ionisation energy was 1.5 eV too small."}, "notes": ["A layer's two faces differ, and the crystal's layers all point one way, so the free layer's energy includes that of the field across it, which the crystal lacks.", "Here k is in the reciprocal vectors of the layer's cell.", "The layer is polar, so its ionisation energies and affinities are for its lower face and then its upper one, by the heights in its structure.", "The layer's values leave out spin–orbit coupling, which can narrow a gap by up to about 1 eV, and move its edges, where they have Sb or Po states.", "The layer was relaxed with about 14 Å of vacuum between its images, keeping its symmetry, and wasn't tested for distortions or unstable vibrations. Its cell is converged to about 0.3% by its stress, with any steps made between relaxations in fixed cells.", "The space group and the ground state are the bulk crystal's, as are the sizes of the errors in the later notes, though their warnings about the method hold for the layer too.", "The remaining notes are on the crystal's structure and ground state.", "Nearly all the compounds of Po from which the hull is built are copies of like elements' compounds, so a missing competing phase is likelier than usual.", "Without spin–orbit coupling, the gap in r²SCAN+rVV10 of a compound of Pb, Bi or Po can be far wider than the real one, as it is in PbTe and Bi₂Te₃.", "With spin–orbit coupling a gap in r²SCAN+rVV10 is usually too narrow, so it needn't be nearer the real one than the gap without."], "caution": "Some of these results are doubtful; see the notes after them.", "values": {"exfoliation_energy_meV_per_Å2": 13.4, "exfoliation_energy_meV_per_atom": 71, "layer_band_gap_eV": 1.99, "layer_gap_is_direct": false, "layer_least_direct_gap_eV": 2.28, "layer_valence_top_at": "a point near k = (0.64, −0.3)", "layer_conduction_bottom_at": "Γ", "layer_ionisation_energy_eV": [6.45, 5.89], "layer_electron_affinity_eV": [4.46, 3.9], "layer_step_in_vacuum_level_eV": 0.56, "layer_magnetic_order": "none", "layer_thickness_between_outermost_nuclei_Å": 3.8, "layer_strain_when_freed_percent": {"least": 0.1, "greatest": 0.4}, "layer_spacing_in_the_crystal_Å": 6.46, "shortest_contact_between_layers_Å": 3.57}, "structure": {"free_layer": {"layer_group_in_its_standard_setting": "cm11", "cell": {"a": 8.198, "b": 8.238, "gamma": 119.84}, "columns": ["element", "x", "y", "height_Å"], "atoms": [["Sb", 0.4941, 0.4912, -0.09], ["Sb", 0.9971, 0.4912, -0.09], ["Sb", 0.9997, 0.9993, 0.163], ["Po", 0.1685, 0.337, 1.898], ["Br", 0.8315, 0.6629, -1.898], ["Br", 0.3268, 0.6536, -1.655], ["Br", 0.3435, 0.1839, -1.586], ["Br", 0.8404, 0.1839, -1.586], ["Br", 0.6701, 0.3403, 1.533], ["Br", 0.1611, 0.8448, 1.638], ["Br", 0.6837, 0.8448, 1.638]], "relaxed_in": "r²SCAN+rVV10"}, "bulk_crystal": {"cell": {"a": 12.916, "b": 8.191, "c": 9.655, "beta": 132.51}, "sites": [["Sb", "2a", 0, 0, 0], ["Sb", "4b", 0.2344, 0.2523, 0.5066], ["Po", "2a", 0.9649, 0, 0.6618], ["Br", "2a", -0.0022, 0, 0.3235], ["Br", "2a", 0.4364, 0, 0.6628], ["Br", "2a", 0.5298, 0, 0.3392], ["Br", "4b", 0.1919, 0.2388, 0.1555], ["Br", "4b", 0.2687, 0.2495, 0.8136]], "relaxed_in": "r²SCAN+rVV10", "starting_structure": "a guess, made by putting other elements into another crystal's structure, with its cell estimated from like compounds, by learned potentials and a fit to DFT's volumes"}}, "ground_state": {"method": "r²SCAN+rVV10", "program": "dft", "energy_above_hull_meV_per_atom": 36, "magnetic_order": "none"}, "notes_on_the_results": {"notes": ["Where the edges lie is less sure than the gap, since other valleys may come close.", "The layer's gap in HSE06 isn't given, since that is set up only for a layer with a gap of its own whose two faces' vacuum levels differ by under 0.5 eV.", "In the DFT code's r²SCAN+rVV10, with no dipole correction, the layer's gap is 1.48 eV with spin–orbit coupling and 2.00 eV without. Without the dipole correction, the field of the layer's images can move both these results, so neither can be set against the 1.99 eV that it has with that correction.", "The gap with spin–orbit coupling isn't given as a value, since its run lacks a dipole correction.", "The shortest contact between the crystal's layers is Po–Br, which may be partly a chemical bond, unlike those in the van der Waals crystals of our tests."]}, "run_times": {"this_property": ["r²SCAN+rVV10 single point, 12 runs (11 atoms): from 49 s (45 k-points) to 99 s (9 k-points, cell with vacuum) on 4 vCPUs (Intel Xeon), summing to 15 min.", "r²SCAN+rVV10 relaxation in a fixed cell, 4 runs (11 atoms, 9 k-points, cell with vacuum): from 40 s (4 steps) to 2.3 min (9 steps) on 16 vCPUs, summing to 6.8 min.", "r²SCAN+rVV10 single point with band energies, 6 runs (11 atoms, 9 k-points, cell with vacuum): from 59 s (bands at 33 k-points) to 2.4 min (bands at 82 k-points) on 16 vCPUs (Intel Xeon), summing to 9.3 min.", "r²SCAN+rVV10+SOC single point with band energies, 2 runs (11 atoms, 9 k-points, cell with vacuum): 2.4 min (bands at 12 k-points) and 9.7 min (with a search for the band edges over many further k-points) on 16 vCPUs (Intel Xeon).", "Together these used 8.5 vCPU-hours."]}}